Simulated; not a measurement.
{"formula": "Cu8Zn3", "space_group": "C2/m", "property": "plasma frequency and Fermi velocity", "method": {"name": "r²SCAN", "program": "The DFT code and BoltzTraP2 26.3.1", "known_error": "In our tests on 28 metals, its plasma frequencies missed the measured ones by 13% in the median and were mostly too high, most of all in the magnets Fe and FeSn, at 1.7 and 2.6 times the measured."}, "notes": ["The sums over the Fermi surface are at 300 K, without spin–orbit coupling. The plasma frequency is Drude's, unscreened. All electrons are taken to have one mean free path λ, which isn't calculated. Correlations that make electrons heavier are left out."], "caution": "Some of these results are doubtful; see the notes after them.", "values": {"plasma_frequency_eV": 8.79, "rms_fermi_velocity_1e5_m_per_s": 11.4, "resistivity_times_mean_free_path_1e-16_ohm_m2": 7.43, "lowest_plasma_frequency_eV": 8.11, "highest_plasma_frequency_eV": 9.41, "resistivity_times_mean_free_path_along_best_axis_1e-16_ohm_m2": 6.66, "resistivity_times_mean_free_path_along_worst_axis_1e-16_ohm_m2": 8.43}, "structure": {"cell": {"a": 8.108, "b": 3.626, "c": 9.273, "beta": 105.17}, "sites": [["Cu", "4i", 0.1817, 0, 0.2715], ["Cu", "4i", 0.2733, 0, 0.9106], ["Cu", "4i", 0.3636, 0, 0.5466], ["Cu", "4i", 0.4551, 0, 0.1824], ["Zn", "2a", 0, 0, 0], ["Zn", "4i", 0.0938, 0, 0.6392]], "relaxed_in": "r²SCAN", "starting_structure": "a calculated one from the Alexandria database"}, "ground_state": {"method": "r²SCAN", "program": "dft", "energy_above_hull_meV_per_atom": 3, "magnetic_order": "none"}, "notes_on_the_results": {"notes": ["The plasma frequency is 9.41 eV at 7° from a, 8.82 along b and 8.11 at 7° from the normal to the ab plane, with a root mean square of 8.79. On their own k-mesh, these sums have 0.27 states per eV and atom at the Fermi level.", "The resistivity times λ is 6.66 × 10⁻¹⁶ Ω m² at 5° from a, 7.42 along b and 8.43 at 5° from the normal to the ab plane, with a harmonic mean of 7.43.", "A check of the slopes at some points suggests that the interpolation makes the plasma frequency about 3% too low."]}, "run_times": {"this_property": ["r²SCAN single point with band energies, 22 runs (11 atoms, 384 k-points): from 10 s (bands at 148 k-points) to 39 s (bands at 880 k-points) on 16 vCPUs (AMD EPYC), summing to 8.4 min.", "BoltzTraP2, band interpolation and Boltzmann transport, 3 runs (11 atoms, 7 bands): from 14 s (148 irreducible k-points) to 19 s (1,130 irreducible k-points) on 4 vCPUs (Intel Xeon), summing to 47 s.", "BoltzTraP2, band interpolation and Boltzmann transport, 2 runs (11 atoms, 7 bands): 40 s (3,493 irreducible k-points) and 4.6 min (8,798 irreducible k-points) on 32 vCPUs (AMD EPYC).", "Together these used 5.1 vCPU-hours."]}}